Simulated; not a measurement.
{"molecule": "MoMeCl", "what": "How chloro(methyl)molybdenum ionises, takes up an electron and breaks into ions, in the gas", "formula": "CH3ClMo", "ligands": {"Me": "methyl"}, "about": "Each species is calculated as one molecule in vacuum, in its lowest form found. Molecules are chosen to fill series, and some have never been made.", "series": ["The ions of MMeCl, in the gas", "The ions of MoClX, in the gas", "The ions of MoMeX, in the gas", "The ions of MoOₙMeCl, in the gas", "The ions of MoMe₂₋ₙClₙ, in the gas", "The ions of MoMeClₙ, in the gas", "Ions by the loss of Me from MMeCl, in the gas", "Ions by the loss of X from MoClX, in the gas", "Ions by the loss of Me from MoMeX, in the gas", "Ions by the loss of Me from MoOₙMeCl, in the gas", "Ions by the loss of Me from MoMeClₙ, in the gas", "Ions by the loss of Cl from MMeCl, in the gas", "Ions by the loss of Cl from MoClX, in the gas", "Ions by the loss of X from MoMeX, in the gas", "Ions by the loss of Cl from MoOₙMeCl, in the gas", "Ions by the loss of Cl from MoMeClₙ, in the gas"], "method": {"program": "PySCF 2.15.1, with density fitting. Our own code converges most of its orbitals, by direct minimisation, moves the atoms, and does some of its sums in a faster order.", "structures": "Relaxed in ωB97X-D3(BJ) and def2-TZVP (def2-SVP on C and H past 12 atoms), with core potentials beyond Kr, and with diffuse s and p functions for an anion. Differences of its forces gave the harmonic vibrations. Hirshfeld's charges and spins rest on spherical, spin-restricted Hartree–Fock atoms in their ground configurations, with fractional fillings.", "search": "A neutral's shapes, conformers and spins were searched with the learned potential OrbMol-v2, and then with DFT. Each ion was relaxed in its likely spins, first in def2-SVP, from the neutral's structure, from forms that the potential proposed and, with up to 8 atoms, from stretched and bent ones. It's the lowest form that any start reached, even if its bonds changed. Other isomers weren't searched for, and may lie lower.", "energies": "Differences of single points on those structures, with all electrons and scalar relativity (X2C), in x2c-TZVPPall with diffuse s, p and d functions (on H, x2c-TZVPall with a diffuse s). Each electronic state is the lowest found in ωB97X-D3(BJ), and the other methods start from it. Open shells are unrestricted, and so is a singlet where that was found to lower it. The main method is ωB97M-V, whose VV10 term is added after convergence, and B2GP-PLYP is a double hybrid. Each species has the spin that is lowest in ωB97M-V, unless all three other functionals put another lower. PBE0, and r²SCAN more so, tend to spread a hole or an extra electron too widely, which makes such ions too stable. An anion counts only if it holds its electron, in ωB97M-V and at its own structure, since the energy of one that doesn't depends on the basis.", "CCSD(T)": "On BHandHLYP's determinant of the same state, in x2c-QZVPPall with diffuse s to f functions (on H, x2c-TZVPPall with diffuse s and p). The empty orbitals are cut to the natural ones with fillings over about 10⁻⁴, and MP2 adds the rest. The valence is correlated, with the outer core of groups 1 to 12 and the filled d shell of groups 13 and 14. It isn't extrapolated to a complete basis.", "shared_terms": "Every method's value includes the same spin–orbit shift, from two-component X2C with Boettger's screening, in a split-valence basis, with 30% exact and 70% non-collinear Slater exchange, whose spin part is scaled where a transition metal's spin would otherwise change. In tests that scaling itself lowered a state by up to 0.14 eV (2% of an ionisation energy), and which states had it isn't recorded. The shift can also miss much of a degenerate level's lowering, which matters most in small radicals of heavy metals. Adiabatic values and thresholds are for 0 K, with the same unscaled zero-point energies. Vertical ones have none. An affinity is positive where the anion lies below the neutral.", "neutrals_whose_search_was_refined_in_PBE0-D3(BJ)_in_dft": ["MoCl", "CH3"]}, "checks_against_measurements": ["On 24 measured vertical ionisation energies of transition metals' compounds (d⁰ and d¹⁰ halides and oxides, metallocenes and two carbonyls), ωB97M-V is off by a mean of 0.22 eV (2.3%), which passes the limit of 5% that was set beforehand, as do its trends. It had no case like this one, so this counts as unchecked.", "On 23 measured adiabatic ionisation energies of transition metals' compounds (small oxides, carbonyls, Cp compounds and three monofluorides), ωB97M-V is off by a mean of 0.22 eV (2.9%), which passes the limit of 5% that was set beforehand, as do its trends. It had no case like this one, so this counts as unchecked.", "On 36 measured adiabatic electron affinities of transition metals' compounds (mostly oxides and carbonyls, with only two halides), ωB97M-V is off by a mean of 0.20 eV (9.8%), which passes the limit of 12% that was set beforehand, as do its trends. It had no case like this one, so this counts as unchecked.", "On 14 measured vertical detachment energies (two thirds of them of metal halides' closed-shell anions), ωB97M-V is off by a mean of 0.13 eV (2.7%), but that is too few to judge. It gave no value for 1 more. Its mean signed error is -2.0%, and its largest is 0.22 eV. Its differences between related molecules are 17% off, and 5 of the 5 that are clearly not zero have the right sign. The other methods' mean errors are PBE0-D3(BJ) 11.1% on 14, r²SCAN-D4 15.0% on 14, B2GP-PLYP-D3(BJ) 5.4% on 14, CCSD(T) 1.2% on 14.", "On 16 measured thresholds of dissociative ionisation (of halomethanes, three hydrides and three carbonyls), ωB97M-V is off by a mean of 0.25 eV (2.1%), which passes the limit of 3% that was set beforehand, as do its trends. It had no case like this one, so this counts as unchecked.", "Vertical affinities and the other thresholds have no check of their own."], "check_of_the_search": "120 of these molecules, of up to 25 atoms, were drawn at random and calculated again from other starts, with twice the search. Of 63 main-group ones, 59 kept their ionisation energies and adiabatic affinity within 0.05 eV (about 0.5% of an ionisation energy), and in 1 a value changed by over 0.2 eV or only one search found the ion. Of 57 with a transition metal, 54 kept their ionisation energies and adiabatic affinity within 0.05 eV (about 0.5% of an ionisation energy), and in none a value changed by over 0.2 eV or only one search found the ion.", "check_in_a_second_code": "Psi4 1.11 repeated ωB97M-V's single points for 56 small molecules drawn at random, from its own first guess and with no search for the electronic state. Of 99 adiabatic ionisation energies and affinities, 88 agree within 0.02 eV (about 0.2% of an ionisation energy, or 1% of an affinity), and 9 differ by over 0.1 eV. In 8 of those Psi4's total energies are the higher, as they would be if it stopped in a higher state. The median difference is 0.3 meV. ", "doubts": ["Some of these results are doubtful; see the notes after them."], "ionisation": {"vertical_ionisation_energy": {"eV": {"ωB97M-V": 8.1, "PBE0-D3(BJ)": 8.17, "r²SCAN-D4": 8.24, "B2GP-PLYP-D3(BJ)": 8.16, "CCSD(T)": 8.23}, "agreement": "They agree on its sign, and span 0.14 eV (2% of ωB97M-V's).", "of_which_eV": {"spin–orbit": -0.04}}, "adiabatic_ionisation_energy": {"eV": {"ωB97M-V": 7.97, "PBE0-D3(BJ)": 8.02, "r²SCAN-D4": 8.08, "B2GP-PLYP-D3(BJ)": 8.01, "CCSD(T)": 8.09}, "agreement": "They agree on its sign, and span 0.12 eV (2% of ωB97M-V's).", "of_which_eV": {"zero-point": 0.0, "spin–orbit": -0.04}}, "the_ion's_relaxation_from_the_neutral's_structure_in_ωB97M-V_eV": -0.13, "the_orbital_that_is_emptied_in_ωB97M-V": {"percent_on": {"Mo 4d": 54, "Mo 5s": 31, "Cl 3p": 7}, "rms_radius_Å": 1.6, "without_that_electron_it_is_a": "quartet"}}, "attachment": {"vertical_electron_affinity": {"eV": {"ωB97M-V": 0.86, "PBE0-D3(BJ)": 0.66, "r²SCAN-D4": 0.62, "B2GP-PLYP-D3(BJ)": 0.7, "CCSD(T)": 0.88}, "agreement": "They agree on its sign, and span 0.26 eV (30% of ωB97M-V's).", "of_which_eV": {"spin–orbit": 0.01}}, "adiabatic_electron_affinity": {"eV": {"ωB97M-V": 1.48, "PBE0-D3(BJ)": 1.48, "r²SCAN-D4": 1.42, "B2GP-PLYP-D3(BJ)": 1.47, "CCSD(T)": 1.6}, "agreement": "They agree on its sign, and span 0.18 eV (12% of ωB97M-V's).", "of_which_eV": {"zero-point": 0.04, "spin–orbit": 0.0}}, "anion's_vertical_detachment_energy": {"eV": {"ωB97M-V": 2.28, "PBE0-D3(BJ)": 2.42, "r²SCAN-D4": 2.41, "B2GP-PLYP-D3(BJ)": 2.42, "CCSD(T)": 2.44}, "agreement": "They agree on its sign, and span 0.16 eV (7% of ωB97M-V's).", "of_which_eV": {"spin–orbit": -0.05}}, "the_ion's_relaxation_from_the_neutral's_structure_in_ωB97M-V_eV": -0.6, "the_extra_electron's_orbital_in_the_relaxed_anion_in_ωB97M-V": {"percent_on": {"Mo 4d": 56, "Mo 5s": 35, "C 2p": 4}, "rms_radius_Å": 1.7, "without_that_electron_it_is_a": "quintet"}}, "breaking": {"a_threshold_is": "The least energy that an electron has to bring, for two parts at rest in their lowest forms. An ion can appear later than that, since no barrier or rate of breaking is calculated, and attachment happens only at the molecule's resonances, which aren't calculated either. A negative threshold means that the step gives out energy. To break a bond into neutrals or an ion pair, an electron usually has to excite the molecule first, which can take several eV more than the energy given. Only the breaks that are listed were calculated, and another, such as one within a ligand or the loss of H2 or HX, may need less.", "breaks": [{"parts": [{"species": "MoCl", "name": "molybdenum monochloride", "spins": {"MoCl": "sextet", "MoCl⁺": "quintet", "MoCl⁻": "septet"}, "in_ωB97M-V_eV": {"adiabatic ionisation energy": 7.99, "adiabatic electron affinity": 1.12}}, {"species": "CH3", "name": "methyl radical", "spins": {"CH3": "doublet", "CH3⁺": "singlet", "CH3⁻": "singlet"}, "in_ωB97M-V_eV": {"adiabatic ionisation energy": 9.74, "adiabatic electron affinity": 0.05}}], "thresholds": [{"bond dissociation energy at 0 K": "MoMeCl → MoCl + CH3", "eV": {"ωB97M-V": 2.32, "PBE0-D3(BJ)": 2.29, "r²SCAN-D4": 2.22, "B2GP-PLYP-D3(BJ)": 2.32, "CCSD(T)": 2.31}, "agreement": "They agree on its sign, and span 0.10 eV (4% of ωB97M-V's).", "of_which_eV": {"zero-point": -0.12, "spin–orbit": 0.0}}, {"dissociative ionisation": "e⁻ + MoMeCl → MoCl⁺ + CH3 + 2 e⁻", "eV": {"ωB97M-V": 10.32, "PBE0-D3(BJ)": 10.43, "r²SCAN-D4": 10.53, "B2GP-PLYP-D3(BJ)": 10.36, "CCSD(T)": 10.45}, "agreement": "They agree on its sign, and span 0.21 eV (2% of ωB97M-V's).", "of_which_eV": {"zero-point": -0.12, "spin–orbit": -0.05}, "dissociation_energy_of_MoMeCl⁺_into_these_in_ωB97M-V_eV": 2.34}, {"dissociative ionisation": "e⁻ + MoMeCl → MoCl + CH3⁺ + 2 e⁻", "eV": {"ωB97M-V": 12.06, "PBE0-D3(BJ)": 12.29, "r²SCAN-D4": 12.38, "B2GP-PLYP-D3(BJ)": 12.1, "CCSD(T)": 12.12}, "agreement": "They agree on its sign, and span 0.32 eV (3% of ωB97M-V's).", "of_which_eV": {"zero-point": -0.08, "spin–orbit": 0.0}, "dissociation_energy_of_MoMeCl⁺_into_these_in_ωB97M-V_eV": 4.08}, {"dissociative attachment": "e⁻ + MoMeCl → MoCl⁻ + CH3", "eV": {"ωB97M-V": 1.2, "PBE0-D3(BJ)": 1.16, "r²SCAN-D4": 1.05, "B2GP-PLYP-D3(BJ)": 1.25, "CCSD(T)": 1.08}, "agreement": "They agree on its sign, and span 0.20 eV (17% of ωB97M-V's).", "of_which_eV": {"zero-point": -0.13, "spin–orbit": 0.0}, "dissociation_energy_of_MoMeCl⁻_into_these_in_ωB97M-V_eV": 2.68}, {"dissociative attachment": "e⁻ + MoMeCl → MoCl + CH3⁻", "eV": {"ωB97M-V": 2.27, "PBE0-D3(BJ)": 2.37, "r²SCAN-D4": 2.35, "B2GP-PLYP-D3(BJ)": 2.37, "CCSD(T)": 2.26}, "agreement": "They agree on its sign, and span 0.11 eV (5% of ωB97M-V's).", "of_which_eV": {"zero-point": -0.15, "spin–orbit": 0.0}, "dissociation_energy_of_MoMeCl⁻_into_these_in_ωB97M-V_eV": 3.75}, {"ion pair": "e⁻ + MoMeCl → MoCl⁺ + CH3⁻ + e⁻", "eV": {"ωB97M-V": 10.26, "PBE0-D3(BJ)": 10.51, "r²SCAN-D4": 10.66, "B2GP-PLYP-D3(BJ)": 10.41, "CCSD(T)": 10.4}, "agreement": "They agree on its sign, and span 0.40 eV (4% of ωB97M-V's).", "of_which_eV": {"zero-point": -0.15, "spin–orbit": -0.05}}]}, {"parts": [{"species": "MoMe", "name": "methylmolybdenum", "spins": {"MoMe": "sextet", "MoMe⁺": "quintet", "MoMe⁻": "quintet"}, "in_ωB97M-V_eV": {"adiabatic ionisation energy": 7.16, "adiabatic electron affinity": 0.58}}, {"species": "Cl", "name": "chlorine atom", "spins": {"Cl": "doublet", "Cl⁺": "triplet", "Cl⁻": "singlet"}, "in_ωB97M-V_eV": {"adiabatic ionisation energy": 12.99, "adiabatic electron affinity": 3.59}}], "thresholds": [{"bond dissociation energy at 0 K": "MoMeCl → MoMe + Cl", "eV": {"ωB97M-V": 4.1, "PBE0-D3(BJ)": 4.0, "r²SCAN-D4": 4.05, "B2GP-PLYP-D3(BJ)": 4.06, "CCSD(T)": 4.0}, "agreement": "They agree on its sign, and span 0.10 eV (2% of ωB97M-V's).", "of_which_eV": {"zero-point": -0.04, "spin–orbit": -0.04}}, {"dissociative ionisation": "e⁻ + MoMeCl → MoMe⁺ + Cl + 2 e⁻", "eV": {"ωB97M-V": 11.26, "PBE0-D3(BJ)": 11.35, "r²SCAN-D4": 11.6, "B2GP-PLYP-D3(BJ)": 11.31, "CCSD(T)": 11.36}, "agreement": "They agree on its sign, and span 0.34 eV (3% of ωB97M-V's).", "of_which_eV": {"zero-point": -0.04, "spin–orbit": -0.04}, "dissociation_energy_of_MoMeCl⁺_into_these_in_ωB97M-V_eV": 3.28}, {"dissociative ionisation": "e⁻ + MoMeCl → MoMe + Cl⁺ + 2 e⁻", "eV": {"ωB97M-V": 17.09, "PBE0-D3(BJ)": 16.97, "r²SCAN-D4": 17.08, "B2GP-PLYP-D3(BJ)": 16.95, "CCSD(T)": 16.9}, "agreement": "They agree on its sign, and span 0.19 eV (1% of ωB97M-V's).", "of_which_eV": {"zero-point": -0.04, "spin–orbit": -0.01}, "dissociation_energy_of_MoMeCl⁺_into_these_in_ωB97M-V_eV": 9.11}, {"dissociative attachment": "e⁻ + MoMeCl → MoMe⁻ + Cl", "eV": {"ωB97M-V": 3.52, "PBE0-D3(BJ)": 3.64, "r²SCAN-D4": 3.69, "B2GP-PLYP-D3(BJ)": 3.61, "CCSD(T)": 3.37}, "agreement": "They agree on its sign, and span 0.32 eV (9% of ωB97M-V's).", "of_which_eV": {"zero-point": -0.06, "spin–orbit": -0.04}, "dissociation_energy_of_MoMeCl⁻_into_these_in_ωB97M-V_eV": 4.99}, {"dissociative attachment": "e⁻ + MoMeCl → MoMe + Cl⁻", "eV": {"ωB97M-V": 0.51, "PBE0-D3(BJ)": 0.48, "r²SCAN-D4": 0.48, "B2GP-PLYP-D3(BJ)": 0.55, "CCSD(T)": 0.48}, "agreement": "They agree on its sign, and span 0.07 eV (14% of ωB97M-V's).", "of_which_eV": {"zero-point": -0.04, "spin–orbit": 0.0}, "dissociation_energy_of_MoMeCl⁻_into_these_in_ωB97M-V_eV": 1.99}, {"ion pair": "e⁻ + MoMeCl → MoMe⁺ + Cl⁻ + e⁻", "eV": {"ωB97M-V": 7.67, "PBE0-D3(BJ)": 7.83, "r²SCAN-D4": 8.03, "B2GP-PLYP-D3(BJ)": 7.8, "CCSD(T)": 7.84}, "agreement": "They agree on its sign, and span 0.36 eV (5% of ωB97M-V's).", "of_which_eV": {"zero-point": -0.04, "spin–orbit": 0.0}}]}], "notes": ["In ωB97M-V the lowest dissociative ionisation here is e⁻ + MoMeCl → MoCl⁺ + CH3 + 2 e⁻, at 10.32 eV. It's the lowest in the other methods too.", "In ωB97M-V the lowest dissociative attachment here is e⁻ + MoMeCl → MoMe + Cl⁻, at 0.51 eV. It's the lowest in the other methods too."]}, "structures": [{"species": "MoMeCl", "spin": "quintet", "⟨S²⟩_in_ωB97M-V": 6.02, "spins_relaxed": ["singlet", "triplet", "quintet"], "starts_relaxed": {"by the learned potential": 58, "by DFT": 15}, "in_ωB97X-D3(BJ)": {"parts": [{"part": "Mo", "count": 1, "Hirshfeld_charge_e": 0.47, "Hirshfeld_spin": 3.79}, {"part": "Me", "count": 1, "distances_Å": {"Mo–C": 2.091}, "Hirshfeld_charge_e": -0.18, "Hirshfeld_spin": 0.08}, {"part": "Cl", "count": 1, "distances_Å": {"Mo–Cl": 2.278}, "Hirshfeld_charge_e": -0.28, "Hirshfeld_spin": 0.13}], "angles_degrees": {"C–Mo–Cl": [121]}, "zero_point_energy_eV": 0.961, "harmonic_wavenumbers_cm⁻¹": "101 135 390 451 570 603 1212 1411 1448 2956 3089 3135", "atoms_Å": "Mo 0.000 0.000 0.000; C 0.251 -0.910 1.866; H 0.452 -1.984 1.824; H 0.993 -0.430 2.510; H -0.744 -0.769 2.332; Cl 1.702 0.058 -1.513"}}, {"species": "MoMeCl⁺", "spin": "quartet", "⟨S²⟩_in_ωB97M-V": 3.77, "spins_relaxed": ["doublet", "quartet", "sextet"], "starts_relaxed": {"by the learned potential": 60, "by DFT": 14}, "in_ωB97X-D3(BJ)": {"parts": [{"part": "Mo", "count": 1, "Hirshfeld_charge_e": 1.0, "Hirshfeld_spin": 2.81}, {"part": "Me", "count": 1, "distances_Å": {"Mo–C": 2.027}, "Hirshfeld_charge_e": 0.05, "Hirshfeld_spin": 0.04}, {"part": "Cl", "count": 1, "distances_Å": {"Mo–Cl": 2.187}, "Hirshfeld_charge_e": -0.05, "Hirshfeld_spin": 0.14}], "angles_degrees": {"C–Mo–Cl": [112]}, "zero_point_energy_eV": 0.958, "harmonic_wavenumbers_cm⁻¹": "110 122 429 478 490 614 1227 1368 1407 2972 3096 3145", "atoms_Å": "Mo 0.000 0.000 0.000; C 0.563 -1.000 1.671; H 0.802 -2.047 1.466; H 1.378 -0.496 2.199; H -0.359 -0.946 2.282; Cl 1.598 0.075 -1.491"}}, {"species": "MoMeCl⁻", "spin": "sextet", "⟨S²⟩_in_ωB97M-V": 8.76, "spins_relaxed": ["doublet", "quartet", "sextet"], "electronic_energies_of_other_low_spins_over_this_one_eV": {"quartet": {"ωB97M-V": 0.45, "PBE0-D3(BJ)": 0.76, "r²SCAN-D4": 0.77, "B2GP-PLYP-D3(BJ)": 0.61}}, "starts_relaxed": {"by the learned potential": 60, "by DFT": 14}, "in_ωB97X-D3(BJ)": {"parts": [{"part": "Mo", "count": 1, "Hirshfeld_charge_e": 0.02, "Hirshfeld_spin": 4.71}, {"part": "Me", "count": 1, "distances_Å": {"Mo–C": 2.248}, "Hirshfeld_charge_e": -0.48, "Hirshfeld_spin": 0.16}, {"part": "Cl", "count": 1, "distances_Å": {"Mo–Cl": 2.491}, "Hirshfeld_charge_e": -0.54, "Hirshfeld_spin": 0.14}], "angles_degrees": {"C–Mo–Cl": [180]}, "zero_point_energy_eV": 0.924, "harmonic_wavenumbers_cm⁻¹": "66 66 268 438 509 509 1144 1452 1452 2963 3017 3018", "atoms_Å": "Mo 0.000 0.000 0.000; C -0.611 -0.695 2.049; H -0.338 -1.747 2.237; H -0.140 -0.108 2.854; H -1.698 -0.626 2.214; Cl 0.675 0.769 -2.271"}}], "notes_on_the_results": {"doubts": ["The quintet of MoCl⁻ lies too close to its septet to be sure of its spin.", "In the reference determinant of B2GP-PLYP-D3(BJ), MoMe⁻ is a mixture of spins (⟨S²⟩ is 6.60, against 6.00 for a pure quintet), which makes B2GP-PLYP-D3(BJ) less sure.", "In the reference determinant of CCSD(T), MoMeCl⁻ at the neutral's structure is a mixture of spins (⟨S²⟩ is 4.18, against 3.75 for a pure quartet), which makes CCSD(T) and B2GP-PLYP-D3(BJ) less sure."]}, "run_times": ["search over shapes, conformers and spins, with the learned potential OrbMol-v2, 2 runs (5 to 6 atoms): 14 to 27 s each on 4 vCPUs (AMD EPYC, Intel Xeon).", "ωB97X-D3(BJ) relaxations of a neutral species, with its vibrations, and its single points in four functionals and with spin–orbit coupling, and its ions at that structure, its Hartree–Fock orbitals and its dipole in small fields, in PySCF, 5 runs (1 to 6 atoms): 20 to 833 s each on 4 vCPUs (AMD EPYC).", "CCSD(T) in a quadruple-zeta basis, in PySCF, 12 runs (2 to 6 atoms): 37 to 781 s each on 8 vCPUs (AMD EPYC, Intel Xeon).", "search over the ions' shapes, conformers and spins, with the learned potential OrbMol-v2, 3 runs (4 to 6 atoms): 24 to 56 s each on 4 vCPUs (AMD EPYC).", "ωB97X-D3(BJ) relaxations of a cation, with its vibrations, and its single points in four functionals and with spin–orbit coupling, in PySCF, 5 runs (1 to 6 atoms): 14 to 821 s each on 4 vCPUs (AMD EPYC).", "ωB97X-D3(BJ) relaxations of an anion, with its vibrations, and its single points in four functionals and with spin–orbit coupling, in PySCF, 5 runs (1 to 6 atoms): 13 to 886 s each on 4 vCPUs (AMD EPYC).", "CCSD(T) in a quadruple-zeta basis, in PySCF, 6 runs (1 to 4 atoms): 6 to 14 s each on 4 vCPUs (AMD EPYC)."]}